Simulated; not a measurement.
{"formula": "Zn2Ta2VO8", "space_group": "C2/c", "property": "magnetic ground state among collinear orders", "method": {"name": "r²SCAN+U (U = 1 eV on V)", "program": "dft", "known_error": "On oxides and halides with a U in our tests, it told rightly whether a magnet has a net moment or is an antiferromagnet in 158 of 184, missed measured ordered moments by 0.3 μB on average, and gave an order to 10 of 11 that really have none. Its competing phases and elements may have used any of our builds. Put on one zero, their energies agreed within 0.13 meV per atom in nine of ten, but about one magnetic run in fifty ended in another state."}, "notes": ["The moments are spins alone, and a site's is that within a sphere whose radius is about 0.4 of its atom's shortest bond.", "The values with spin–orbit coupling rest on a further run, with no atom moved and the spins started along c. All the others leave it out.", "In our tests on oxides, the gap in r²SCAN with a U missed measured ones by 0.5 eV on average, and was about as often too wide as too narrow."], "caution": "Some of these results are doubtful; see the notes after them.", "values": {"magnetic_order": "antiferromagnetic", "kind_of_order_is_decided_in_this_method": true, "net_moment_μB_per_formula_unit": 0.0, "site_moments_μB": {"V": [2.19, -2.19]}, "with_spin_orbit": {"sizes_of_spin_moments_μB": {"V": 2.19}}, "without_it_on_the_same_k_points": {"sizes_of_spin_moments_μB": {"V": 2.19}}, "list_of_orders": [{"order": "the ground state's order (spins opposed in all of the V–V pairs at 3.13 Å, all at 4.93 Å and all at 9.99 Å)", "energy_meV_per_magnetic_atom": -42}, {"order": "spins opposed in all of the V–V pairs at 3.13 Å, all at 4.93 Å and none at 9.99 Å", "energy_meV_per_magnetic_atom": -42}, {"order": "spins opposed in all of the V–V pairs at 3.13 Å, none at 4.93 Å and half at 9.99 Å", "energy_meV_per_magnetic_atom": -40}, {"order": "spins opposed in half of the V–V pairs at 3.13 Å, half at 4.93 Å and half at 9.99 Å", "energy_meV_per_magnetic_atom": -21}, {"order": "parallel spins", "energy_meV_per_magnetic_atom": 0}]}, "structure": {"cell": {"a": 19.156, "b": 5.895, "c": 5.232, "beta": 90.27}, "sites": [["Zn", "8f", 0.2194, 0.1527, 0.2659], ["Ta", "8f", 0.1158, 0.3419, 0.7624], ["V", "4e", 0, 0.1408, 0.25], ["O", "8f", 0.0598, 0.1248, 0.907], ["O", "8f", 0.0703, 0.3859, 0.427], ["O", "8f", 0.1795, 0.3976, 0.0634], ["O", "8f", 0.1935, 0.1467, 0.6348]], "relaxed_in": "r²SCAN+U (U = 1 eV on V)", "starting_structure": "a calculated one from the Materials Project"}, "ground_state": {"method": "r²SCAN+U", "program": "dft", "energy_above_hull_meV_per_atom": 21}, "notes_on_the_results": {"notes": ["By their coarse meshes of k-points, the list's energies can be several meV off.", "Spins are opposed in all of the V–V pairs at 3.10 Å. The spins form alternating (001) layers, 2.6 Å apart.", "This is the lowest state found from ten collinear starts. The list's distances and energies, per V, are from rougher runs with fewer k-points, on the structure relaxed from parallel spins. With the two compared states relaxed and with the full k-points, this state lies 46 meV per V below parallel spins. The list leaves out further states, from −21 up."]}}